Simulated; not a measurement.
{"formula": "Fe3Co", "space_group": "P4/mmm", "property": "phonon spectrum", "method": {"name": "harmonic phonons by finite displacements in r²SCAN", "program": "The DFT code for the forces and phonopy 4.13 for the interpolation, with our own scripts for the force constants and sums", "known_error": "In our tests on crystals that r²SCAN makes magnetic metals, the highest optical frequency at Γ, without any longitudinal shift, was typically 4% from the measured one and at worst 19% (12 crystals), but it gave a stable ferromagnet (hcp Co) a large imaginary mode in two programs."}, "notes": ["The force constants are from frozen waves at 10 distinct wavevectors, on a superlattice that is at least 11 Å across.", "The electrons are smeared by 0.15 eV, which weakens any anomaly that comes from the Fermi surface.", "The sums over the modes are given whether or not the crystal survives to each temperature, and leave out anharmonicity, thermal expansion, the electrons' part and the spins' part.", "The k-points can move a metal's low modes far: in our tests a denser mesh raised one by half in one metal, and made a large imaginary one real in another.", "An instability that the Fermi surface causes between the calculated wavevectors could be missed, as could a weak one to a uniform strain.", "The Debye temperature is that of a Debye spectrum with the same mean frequency, and can lie far from the usual one, which rests on the sound waves.", "The dispersion's lines are in the reciprocal axes of the conventional cell, and run from Γ up to the wave that doubles the primitive cell. A point with * is interpolated, which is least sure for the lowest branches, and can make a real mode imaginary.", "The remaining notes are on the crystal's structure and ground state.", "r²SCAN puts the magnetic metals Cr, Fe and Co too low in energy beside many of their compounds, so one that has been made can seem unstable, most of all where that element is among its competing phases.", "r²SCAN can give a metal moments that are too large, or that the real one lacks, and can choose the wrong order."], "structure": {"cell": {"a": 4.022, "c": 2.834}, "sites": [["Fe", "1a", 0, 0, 0], ["Fe", "2e", 0, 0.5, 0.5], ["Co", "1c", 0.5, 0.5, 0]], "relaxed_in": "r²SCAN", "starting_structure": "a calculated one from the Materials Project"}, "values": {"has_imaginary_modes": false, "highest_frequency_cm-1": 326, "optical_frequencies_at_gamma_cm-1": [181, 181, 220, 225, 301, 301, 316, 326, 326], "frequencies_at_zone_boundary_cm-1": {"X": [122, 123, 154, 155, 232, 243, 250, 252, 272, 273, 300, 322], "A": [172, 182, 182, 185, 192, 225, 225, 243, 312, 321, 324, 324], "R": [194, 195, 198, 203, 237, 238, 243, 244, 284, 290, 301, 306], "M": [197, 202, 202, 208, 211, 211, 211, 213, 273, 276, 276, 295], "Z": [209, 209, 212, 212, 251, 253, 253, 253, 256, 256, 276, 287]}, "dispersion_cm-1": {"(ζ, 0, 0)": {"ζ = 0": [0, 0, 0, 181, 181, 220, 225, 301, 301, 316, 326, 326], "ζ = 1/8*": [31, 41, 67, 177, 190, 217, 226, 299, 300, 310, 321, 325], "ζ = 1/4*": [63, 82, 131, 165, 203, 213, 233, 292, 296, 299, 306, 325], "ζ = 3/8*": [94, 121, 147, 182, 189, 237, 244, 276, 280, 284, 299, 323], "ζ = 1/2": [122, 123, 154, 155, 232, 243, 250, 252, 272, 273, 300, 322]}, "(ζ, ζ, 0)": {"ζ = 0": [0, 0, 0, 181, 181, 220, 225, 301, 301, 316, 326, 326], "ζ = 1/8*": [59, 59, 86, 186, 187, 218, 223, 293, 303, 304, 320, 322], "ζ = 1/4": [114, 116, 167, 196, 198, 215, 217, 270, 276, 303, 304, 312], "ζ = 3/8*": [162, 168, 202, 203, 211, 212, 233, 239, 244, 285, 289, 306], "ζ = 1/2": [197, 202, 202, 208, 211, 211, 211, 213, 273, 276, 276, 295]}, "(0, 0, ζ)": {"ζ = 0": [0, 0, 0, 181, 181, 220, 225, 301, 301, 316, 326, 326], "ζ = 1/8*": [58, 58, 85, 188, 188, 222, 227, 294, 294, 312, 318, 318], "ζ = 1/4*": [115, 115, 167, 207, 207, 232, 234, 274, 274, 298, 298, 306], "ζ = 3/8*": [167, 167, 231, 231, 236, 245, 246, 246, 246, 276, 276, 301], "ζ = 1/2": [209, 209, 212, 212, 251, 253, 253, 253, 256, 256, 276, 287]}}, "density_of_states": {"bin_width_cm-1": 20, "percent_of_modes": [0, 0, 0, 1, 1, 2, 2, 4, 6, 11, 13, 13, 11, 8, 13, 14, 1]}, "mean_frequency_cm-1": 234, "mean_frequency_by_element_cm-1": {"Fe": 235, "Co": 229}, "debye_temperature_of_the_mean_frequency_K": 448, "widest_gap_cm-1": 0, "zero_point_energy_meV_per_atom": 43.5, "vibrational_free_energy_meV_per_atom": {"50 K": 43, "100 K": 42, "200 K": 31, "298 K": 11, "600 K": -94, "1000 K": -290}, "vibrational_entropy_J_per_K_mol_atoms": {"50 K": 0.7, "100 K": 4.9, "200 K": 15.8, "298 K": 24.2, "600 K": 40.7, "1000 K": 53.2}, "isochoric_heat_capacity_J_per_K_mol_atoms": {"50 K": 2.4, "100 K": 10.8, "200 K": 19.7, "298 K": 22.4, "600 K": 24.3, "1000 K": 24.7}, "isochoric_specific_heat_at_298_K_J_per_g_K": 0.395, "mean_on_site_force_constant_N_per_m": {"Fe": 194, "Co": 191}, "rms_displacement_along_one_axis_at_298_K_Å": {"Fe": 0.06, "Co": 0.059}, "rms_displacement_along_one_axis_at_0_K_Å": {"Fe": 0.038, "Co": 0.037}, "rms_displacement_by_axis_at_298_K_Å": {"Fe": {"c": 0.06, "perpendicular to c": 0.06}, "Co": {"c": 0.059, "perpendicular to c": 0.059}}}, "ground_state": {"method": "r²SCAN", "program": "dft", "energy_above_hull_meV_per_atom": 5, "magnetic_order": "ferromagnetic"}, "notes_on_the_results": {"notes": ["The zone's boundary is listed only where a wave doubles the cell. The softest mode there has 51% of its kinetic energy on Co and 49% on Fe, and moves the atoms mostly perpendicular to c.", "The spectrum has no gap wider than 6 cm⁻¹.", "The forces are those of its calculated ferromagnetic order at 0 K."]}, "run_times": {"this_property": ["r²SCAN single point (4 atoms, 3,072 k-points, spin-polarised): 27 s on 4 vCPUs (AMD EPYC).", "r²SCAN single point, 27 runs (spin-polarised): from 26 s (4 atoms, 3,072 k-points) to 4.2 min (16 atoms, 768 k-points) on 16 vCPUs, summing to 47 min.", "phonopy, phonon spectrum and thermal properties from given force constants (4 atoms): 2 s on 4 vCPUs (AMD EPYC).", "phonopy, phonon density of states from given force constants (4 atoms): 2 s on 4 vCPUs (AMD EPYC).", "phonopy, phonon dispersion from given force constants (4 atoms): 2 s on 4 vCPUs (AMD EPYC).", "Together these used 13 vCPU-hours."]}}